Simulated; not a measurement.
{"formula": "Co3NiSi8", "space_group": "Pm-3m", "property": "plasma frequency and Fermi velocity", "method": {"name": "r²SCAN", "program": "The DFT code and BoltzTraP2 26.3.1", "known_error": "In our tests on 28 metals, its plasma frequencies missed the measured ones by 13% in the median and were mostly too high, most of all in the magnets Fe and FeSn, at 1.7 and 2.6 times the measured."}, "notes": ["BoltzTraP2 interpolated the bands from 344 irreducible k-points. The sums over the Fermi surface are at 300 K, without spin–orbit coupling. The plasma frequency is Drude's, unscreened. All electrons are taken to have one mean free path λ, which isn't calculated. Correlations that make electrons heavier are left out."], "structure": {"cell": {"a": 5.324}, "sites": [["Co", "3c", 0, 0.5, 0.5], ["Ni", "1a", 0, 0, 0], ["Si", "8g", 0.2521, 0.2521, 0.2521]], "relaxed_in": "r²SCAN", "starting_structure": "an ordered model of a disordered alloy, made by putting other elements into a structure from the Materials Project or the Crystallography Open Database and relaxing it with the learned potential PET-OMat"}, "values": {"plasma_frequency_eV": 6.04, "rms_fermi_velocity_1e5_m_per_s": 8.6, "resistivity_times_mean_free_path_1e-16_ohm_m2": 12.1}, "ground_state": {"method": "r²SCAN", "program": "dft", "energy_above_hull_meV_per_atom": 0, "magnetic_order": "none"}, "run_times": {"this_property": ["r²SCAN single point with band energies, 2 runs (12 atoms, 500 k-points): 8 s (bands at 28 k-points) and 13 s (bands at 60 k-points) on 4 vCPUs (AMD EPYC).", "r²SCAN single point with band energies, 5 runs (12 atoms, 500 k-points): from 7 s to 13 s (both of those: bands at 320 k-points) on 16 vCPUs (AMD EPYC), summing to 45 s.", "BoltzTraP2, band interpolation and Boltzmann transport, 4 runs (12 atoms, 4 bands): from 10 s (140 irreducible k-points) to 12 s (60 irreducible k-points) on 4 vCPUs (AMD EPYC), summing to 45 s.", "Together these used 16 vCPU-minutes."]}}